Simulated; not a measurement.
{"formula": "CaP2", "space_group": "P2_1/c", "property": "dielectric response", "method": {"name": "r²SCAN perturbation theory, at 0 K", "program": "dft", "known_error": "In our tests against measurements, in r²SCAN, electronic permittivities of main-group and closed-shell compounds were typically 4% too high (65 crystals), and static ones under 20 were 4% off (85, mostly measured at room temperature)."}, "notes": ["In our tests on crystals that have gaps under 1.5 eV and no Pb or Bi, the electronic permittivity was up to 40% off.", "The indices and the reflectance, at normal incidence, hold well below the gap and above the vibrations, and the polarisability is by Clausius and Mossotti's relation. A single permittivity is a mean over directions, and the single index and the reflectance follow from the mean electronic permittivity. The principal indices are listed lowest first, and the birefringence is their spread.", "Tensors have x along a and y in the plane of a and b, and a Born tensor is that of the atom at its site's listed position, with a row for each direction of the field. An element's sites are numbered in the structure's order.", "The listed frequencies are harmonic, at Γ and transverse, with each degenerate set given once. Stability away from Γ wasn't calculated."], "caution": "Some of these results are doubtful; see the notes after them.", "values": {"static_permittivity": 16.6, "electronic_permittivity": 9.07, "ionic_permittivity": 7.51, "refractive_index": 3.01, "principal_refractive_indices": [2.808, 2.953, 3.256], "birefringence": 0.448, "reflectance_below_the_gap": 0.251, "electronic_polarisability_Å3_per_formula_unit": 11.5, "static_permittivity_tensor": [[16.2, 0, -2.4], [0, 15.6, 0], [-2.4, 0, 18.0]], "electronic_permittivity_tensor": [[8.96, 0, -1.33], [0, 8.72, 0], [-1.33, 0, 9.53]], "born_charges_e": [{"site": "Ca1", "mean": 2.78, "tensor": [[2.63, -0.11, 0.12], [0.24, 3.02, 0.17], [0.32, -0.43, 2.67]]}, {"site": "Ca2", "mean": 2.5, "tensor": [[2.77, -0.04, 0.35], [-0.08, 2.1, 0.21], [0.07, 0.22, 2.63]]}, {"site": "P1", "mean": -1.26, "tensor": [[-1.3, 0.05, 0.16], [-0.33, -0.69, 0.46], [0.17, 0.06, -1.79]]}, {"site": "P2", "mean": -1.28, "tensor": [[-1.49, -0.07, -0.13], [0.23, -1.36, -0.61], [-0.14, -0.56, -1.0]]}, {"site": "P3", "mean": -1.35, "tensor": [[-1.3, -0.15, -0.44], [0.24, -1.56, 0.34], [-0.26, -0.12, -1.18]]}], "infrared_active_frequencies_cm-1": [63, 82, 91, 96, 100, 113, 132, 146, 159, 181, 181, 183, 188, 205, 209, 215, 224, 238, 247, 282, 283, 413, 417, 424, 429, 437, 439], "permittivity_that_each_adds": [0.29, 0.58, 1.12, 0.02, 0.13, 0.27, 0.01, 0.1, 0.14, 1.19, 1.12, 0.05, 0.24, 0.15, 1.58, 0.01, 0.21, 0.14, 0.07, 0.0, 0.01, 0.04, 0.0, 0.0, 0.01, 0.0, 0.01], "other_optical_frequencies_cm-1": [67, 77, 90, 93, 110, 121, 128, 137, 158, 168, 172, 175, 202, 208, 223, 240, 262, 268, 412, 413, 423, 429, 436, 438], "highest_polar_longitudinal_frequency_cm-1": 439}, "structure": {"cell": {"a": 5.895, "b": 11.537, "c": 7.35, "beta": 127.43}, "sites": [["Ca", "2a", 0, 0, 0], ["Ca", "4e", 0.3135, 0.1687, 0.6988], ["P", "4e", 0.1413, 0.6832, 0.3182], ["P", "4e", 0.2575, 0.6336, 0.9072], ["P", "4e", 0.4306, 0.5973, 0.2666]], "relaxed_in": "r²SCAN", "starting_structure": "a guess, made by putting other elements into another crystal's structure, and relaxing or resizing it with learned potentials"}, "ground_state": {"method": "r²SCAN", "program": "dft", "energy_above_hull_meV_per_atom": 45, "magnetic_order": "none"}, "notes_on_the_results": {"notes": ["The k-mesh may be coarse for the vibrations. It wasn't refined further, since a small error in their forces would change the static permittivity by under 4%.", "The least direct gap is only 1.38 eV in r²SCAN, whose gaps are usually too narrow, so the electronic permittivity and the figures that grow with it may be too large. In our tests r²SCAN's ε∞ was 7% above measurement in GaAs, but 29% in Cu₂O, whose band edge has d states.", "Of the 7.51 that the ions add to the mean permittivity, 1.58 comes from the vibration at 209 cm⁻¹ (kinetic energy 58% Ca and 42% P), 1.19 from that at 181 cm⁻¹ (62% Ca and 38% P) and 1.12 from that at 91 cm⁻¹ (75% P and 25% Ca). The lowest vibration that adds 0.1 or more is at 63 cm⁻¹ (65% P and 35% Ca), and adds 0.29. The polar vibrations' mean frequency, weighted by what each adds and taken over inverse squares, is 126 cm⁻¹.", "The lowest optical vibration's kinetic energy is 65% P and 35% Ca, and the highest one's 99% P.", "The structure's symmetry forbids piezoelectricity.", "The remaining notes are on the crystal's structure and ground state.", "Learned potentials relaxed some other structures of this formula and put them higher, and DFT didn't calculate them, so one may still be lower.", "At its size, the gap in r²SCAN is typically 20 to 40% too narrow, by our tests, and can be under half the real one."]}, "run_times": {"this_property": ["r²SCAN DFPT Γ-point phonons, permittivity and Born charges with their ground state (18 atoms, 60 k-points, further k-points of its own for the field's response): 2.5 min on 16 vCPUs (Intel Xeon)."]}}